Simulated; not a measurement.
{"formula": "CsAmTe2", "space_group": "R-3m", "property": "relaxed structure and formation energy", "method": {"name": "r²SCAN+rVV10", "program": "dft", "known_error": "On compounds of Pa to Cm in our tests, with or without rVV10, it missed over 50 measured formation enthalpies by 0.07 to 0.08 eV per atom and 147 volumes by 2.2% on average."}, "notes": ["DFT took every step of the relaxation. No distortion of lower symmetry was looked for, except any that an order of spins or orbitals brings, so the crystal may be unstable against one.", "The values with spin–orbit coupling rest on a further run, with no atom moved and the spins started along c. All the others leave it out. With Pa to Cm we haven't tested the coupling's effect on the formation energy against measurement, and it can differ much between functionals and between programs.", "The hull is built from a list of measured and predicted phases of these elements, in the same method. Most of those were relaxed by a learned potential and then loosely by DFT, which in a few left the potential's cell as it was.", "In our tests the cohesive energies of Th to Cm missed by up to 1 eV per atom.", "The density takes Am's mass number as 243.", "The states at the Fermi level are averaged over about 0.1 eV.", "Nearly all the compounds of Am from which the hull is built are copies of like elements' compounds, so a missing competing phase is likelier than usual.", "A partly filled 5f shell has several states in r²SCAN, and a calculation can end in one that is up to 0.1 eV per atom above the lowest, with another gap and another ranking of the magnetic orders. In our tests, r²SCAN's volumes for metals with moments on americium ran from 4 to 15% too large. In our tests against measurement, r²SCAN bound trivalent americium too weakly, by about 0.8 eV for each Am atom, and tetravalent by 0.4. So it can make americium divalent where it really isn't.", "The moments on americium are the spins alone, without the orbital moment. In trivalent americium, the usual kind, the orbital moment cancels the spin, so americium may really have no moment.", "Americium has no stable isotope, so this crystal is radioactive.", "DFT can miss strong correlation in the 5f bands of americium, so the real states at the Fermi level may be quite different.", "r²SCAN+rVV10 can give a metal moments that are too large, or that the real one lacks, and can choose the wrong order."], "caution": "Some of these results are doubtful; see the notes after them.", "structure": {"cell": {"a": 4.645, "c": 26.256}, "sites": [["Cs", "3a", 0, 0, 0], ["Am", "3b", 0, 0, 0.5], ["Te", "6c", 0, 0, 0.2303]], "relaxed_in": "r²SCAN+rVV10", "before_relaxation": {"source": "a guess, made by putting other elements into another crystal's structure, with its cell estimated from like compounds, by learned potentials and a fit to DFT's volumes", "space_group": "R-3m", "cell": {"a": 4.657, "c": 26.446}, "sites": [["Cs", "3a", 0, 0, 0], ["Am", "3b", 0, 0, 0.5], ["Te", "6c", 0, 0, 0.2308]]}}, "values": {"formation_energy_eV_per_atom": -1.437, "energy_above_hull_meV_per_atom": 12, "cohesive_energy_eV_per_atom": 3.54, "band_gap_eV": 0.0, "states_at_fermi_level_per_eV_per_atom": 0.76, "unenhanced_sommerfeld_coefficient_mJ_per_K2_per_mol_of_atoms": 1.8, "density_g_per_cm3": 6.41, "volume_Å3_per_atom": 40.89, "magnetic_order": "ferromagnetic", "kind_of_order_is_decided_in_this_method": false, "net_moment_μB_per_formula_unit": 6.0, "formation_energy_with_spin_orbit_eV_per_atom": -1.457, "band_gap_with_spin_orbit_eV": 0.0, "states_at_fermi_level_with_spin_orbit_per_eV_per_atom": 0.8, "dimensions_of_bonding": 3, "is_polar": false, "nearest_neighbours_Å": {"Am–Te": 3.16, "Cs–Te": 3.81}, "neighbours": {"Cs": "6 Te at 3.81 Å", "Am": "6 Te at 3.16 Å [AmTe₆ octahedron, angles 85 to 95°]", "Te": "3 Am at 3.16 Å and 3 Cs at 3.81 Å"}, "lowest_mixture_of_other_formulas": [{"formula": "CsAm2Te3", "space_group": "P6_3/mmc", "share_of_atoms": 0.75, "formation_energy_eV_per_atom": -1.565, "structure_is_by_analogy": true}, {"formula": "Cs2Te2", "space_group": "Pbam", "share_of_atoms": 0.25, "formation_energy_eV_per_atom": -1.103, "structure_is_from": "the Materials Project"}], "energy_above_that_mixture_meV_per_atom": 12}, "notes_on_the_results": {"notes": ["Through its 6 Te, Am shares edges with 6 Am. That count leaves out Cs.", "The formation energy is relative to bcc Cs, double hcp Am (antiferromagnetic in r²SCAN+rVV10, unlike the real metal) and trigonal Te.", "Another structure of this formula, one built by analogy with a form of CsPuTe₂, in space group P6_3/mmc, lies 1 meV per atom below the crystal, which counts as a tie, and has nearly the same volume.", "The relaxed crystal is itself among the listed phases, one built by analogy with a form of CsNdTe₂.", "The magnetic order is undecided, since the lowest states are too close to rank with confidence."]}, "run_times": {"relaxation_and_ground_state": ["r²SCAN+rVV10 single point, 7 runs (4 atoms, spin-polarised): from 20 s (338 k-points, light settings) to 65 s (196 k-points, light settings) on 4 vCPUs (Intel Xeon), summing to 5.0 min.", "r²SCAN+rVV10 single point, 7 runs (spin-polarised, light settings): from 21 s (8 atoms, 169 k-points) to 2.5 min (16 atoms, 400 k-points) on 16 vCPUs (Intel Xeon), summing to 5.3 min.", "r²SCAN+rVV10 relaxation, 4 runs (spin-polarised): from 42 s (4 atoms, 256 k-points, 6 steps) to 1.9 min (4 atoms, 1,372 k-points, 5 steps) on 16 vCPUs (Intel Xeon), summing to 6.0 min.", "r²SCAN+rVV10 single point with band energies, 2 runs (4 atoms, 1,350 k-points, spin-polarised): 23 s (bands at 8 k-points) and 28 s (bands at 154 k-points) on 16 vCPUs (Intel Xeon).", "r²SCAN+rVV10 single point with density of states (4 atoms, 1,323 k-points, spin-polarised): 34 s on 16 vCPUs (Intel Xeon).", "r²SCAN+rVV10+SOC single point with density of states (4 atoms, 1,323 k-points): 3.6 min on 16 vCPUs (Intel Xeon).", "Together these used 4.7 vCPU-hours."]}}